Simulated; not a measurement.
{"step": "HCl* + O* → OH* + Cl*", "face": "Mo(110)", "about": "Part of a network of reactions for the thermal atomic layer deposition of Mo on itself. The slab was cut from the crystal at rev-vdW-DF2's lattice (a = 3.149 Å), and is 6.7 Å thick, with its lowest 50% of atoms held. In rev-vdW-DF2's tests of this slab with Cl, CO and an adatom, a finer k-mesh than the energies' moved an energy of adsorption by up to 0.03 eV (1.5%), a wider cell (where the site was the same) by 0.02 eV (0.8%), and more held layers by 0.02 eV (0.9%), where the percentages are of those energies' mean size. ", "method": "Plane-wave PAW DFT in our DFT code. rev-vdW-DF2 made the structures and vibrations, from starts that learned potentials proposed, and r²SCAN+rVV10, optB88-vdW and RPBE are single points on those structures. optB88-vdW is close kin to rev-vdW-DF2, so their agreement shows little, and RPBE has no dispersion, so it binds large fragments too weakly. A star marks what is adsorbed. Each fragment is alone in its cell on a clean face, where a film that grows is crowded and rough. Energies are electronic, with no zero-point energy unless they say so. The slab is Mo64, with its lowest 32 atoms held, in a cell of 1.12 nm² by 25 Å, with a dipole correction. Its k-mesh is 2×2 shifted for structures and 3×3 for energies, which are extrapolated from a Gaussian smearing of 0.2 eV. Each energy had a search for lower electronic states. rev-vdW-DF2's also tested for a magnet, and the other methods have spin only where it found one. Wavenumbers are with the slab held still, so by the reduced mass the stretch of a bond to one of its atoms is too low, by up to about half where that atom is much the lighter. Reactants and products are each at their lowest found, and apart, from runs that aren't among those timed here. Atoms count as bonded within 1.22 times the sum of their covalent radii plus 0.1 Å, and hollows of different stacking aren't told apart.", "search": "The learned potential PET-MAD began 18 scans and 40 guesses with the bonds half made, and refined the lowest, which it also tried at 24 other places. Another learned potential climbed from 32 copies of the lowest tops. DFT tried 4 of the lowest paths, and a lower one may exist. Moves between sites and conformers are taken to be faster than the step. One calculator jumped between all these structures, which is the likely cause of any warning on its trajectory's energy.", "known_errors": ["Against 15 barriers of small molecules on Ru, Rh, Ir and NiAl, derived from measurements (three are those of functionals that match molecular beams, one of them RPBE), the mean absolute error was 0.41 eV (46% of the mean size) in rev-vdW-DF2, 0.50 (55%) in r²SCAN+rVV10, 0.35 (39%) in optB88-vdW and 0.16 (18%) in RPBE. On average rev-vdW-DF2 put the 7 from the gas 0.56 eV (77%) too low, the 5 splittings on the surface 0.29 eV (31%) too low and the 3 recombinations 0.28 eV (22%) too high. In rev-vdW-DF2, 29 differences between them of over 0.2 eV (0.87 on average) were 58% off, and 86% had the right sign. So rev-vdW-DF2 missed our pass mark (0.2 eV and 25%, with differences under 50% off and 85% right in sign). RPBE met it. Trends between faces are barely tested. No measured case had a halogen, a precursor or a large ligand, or was on Mo or a silicide.", "A random 162 steps were searched again on PET-MAD alone, about three times as hard and from another seed. In rev-vdW-DF2 its top was over 0.1 eV lower (about 14% of a typical barrier) in 24, and that much higher in 11. Only 10 of the lower ones were converged saddles that lead to the products, and those were at most 0.5 eV lower.", "As a test of the program alone, VASP made r²SCAN+rVV10 single points on the same structures for 1099 steps of smaller fragments without spin. Its barriers differed from our DFT code's by a mean 0.004 eV (0.6% of their mean size), and by at most 0.03."], "outcome": "On the lowest proposed path DFT found no saddle, and its start relaxed straight to the products. The top is no stationary point: DFT relaxed it with its reacting coordinates held where PET-MAD's path was highest, and with springs on any other bond within the adsorbate that was about to part.", "top_above_the_reactants_eV": {"rev-vdW-DF2": -0.05, "r²SCAN+rVV10": -0.06, "optB88-vdW": -0.06, "RPBE": -0.02, "range": "0.04 eV, of values near zero (0.01 eV without RPBE)"}, "reaction_energy_eV": {"rev-vdW-DF2": -1.37, "r²SCAN+rVV10": -1.51, "optB88-vdW": -1.35, "RPBE": -1.16, "range": "0.35 eV, 26% of their mean size (0.16 eV without RPBE)", "signs": "agree"}, "rates": {"about": "By transition-state theory, at kT/h over the highest in free energy of the top and the two sides, with no tunnelling, diffusion or count of equivalent paths. Where two fragments meet, a constant is per site, and is to be multiplied by both coverages. The adsorbate's atoms vibrate harmonically on a rigid slab, with imaginary modes and those under 50 cm⁻¹ raised to that, which understates the entropy of what is loosely bound.", "°C": [200, 300, 400], "forward": {"rev-vdW-DF2_zero_point_change_to_the_top_eV": 0.0, "rev-vdW-DF2_prefactor_over_the_top_at_300_°C_per_s": "2.8e+12", "log10_rate_constant_per_s": {"rev-vdW-DF2": [13.0, 12.9, 12.9], "r²SCAN+rVV10": [13.0, 13.0, 12.9], "optB88-vdW": [13.0, 13.0, 12.9], "RPBE": [12.6, 12.6, 12.6], "range": [0.4, 0.4, 0.3], "range_without_RPBE": [0.0, 0.1, 0.0]}}, "backward": {"rev-vdW-DF2_zero_point_change_to_the_top_eV": -0.11, "rev-vdW-DF2_prefactor_over_the_top_at_300_°C_per_s": "8.6e+13", "log10_rate_constant_per_s": {"rev-vdW-DF2": [1.0, 3.4, 5.0], "r²SCAN+rVV10": [-0.5, 2.2, 4.0], "optB88-vdW": [1.2, 3.6, 5.2], "RPBE": [2.9, 4.9, 6.3], "range": [3.4, 2.7, 2.3], "range_without_RPBE": [1.7, 1.4, 1.2]}}}, "in_rev-vdW-DF2": {"apart": {"HCl*": "Cl to 1 Mo", "O*": "O to 3 Mo", "Cl*": "Cl to 3 Mo", "OH*": "O to 3 Mo"}, "along_the_path": {"top": {"eV_against_the_top_on_the_structures_mesh": 0.0, "parting_Cl1–H2_Å": 1.3, "forming_H2–O3_Å": 2.41, "bonded": "Cl to 1 Mo; O to 3 Mo"}, "after": {"eV_against_the_top_on_the_structures_mesh": -1.39, "parting_Cl1–H2_Å": 3.25, "forming_H2–O3_Å": 0.97, "bonded": "Cl to 3 Mo; O to 3 Mo"}}, "at_the_top": {"bonds_to_the_slab_Å": {"Cl1–Mo(s)": [2.69], "O3–Mo(s)": [2.05, 2.06, 2.08]}, "own_bonds_Å": {"Cl1–H2": 1.3}, "bader_charge_e": -1.1, "bader_charges_e": {"Cl1": -0.31, "H2": 0.32, "O3": -1.11}, "work_function_eV": {"clean": 4.84, "with_it": 4.53}, "d_band_centre_of_the_bonded_atoms_when_clean_eV": -0.21, "largest_move_of_a_slab_atom_Å": 0.13, "wavenumbers_cm-1": "235i 41 53 123 298 340 358 477 2697", "structure_Å": "Cl1 0.00 0.00 2.72; H2 -0.63 -1.13 2.69; O3 -0.54 -3.06 1.24; Mo(s) -0.01 0.38 0.06; Mo(s) 0.93 -2.26 0.05; Mo(s) -0.89 -4.75 0.10; Mo(s) -1.91 -2.15 0.00"}}, "notes": ["In rev-vdW-DF2, r²SCAN+rVV10, optB88-vdW the top lies below the reactants or the products, so the barrier is only the rise to the higher of those."], "run_times": ["a search for a fragment's poses with the learned potential PET-MAD (66 atoms): 84 s on 16 vCPUs (AMD EPYC).", "a search for a step's saddles with the learned potential PET-MAD (67 atoms): 821 s on 16 vCPUs (AMD EPYC).", "rev-vdW-DF2 search for a saddle and its ends in our DFT code, with the learned potential PET-MAD choosing the steps, 2 runs (67 atoms): 93 to 1,362 s each on 16 vCPUs (AMD EPYC).", "rev-vdW-DF2 relaxation of a slab in our DFT code (64 atoms): 29 s on 16 vCPUs (AMD EPYC).", "rev-vdW-DF2 single point on a slab in our DFT code, with a search for lower electronic states, 3 runs (64 to 67 atoms): 20 to 281 s each on 16 vCPUs (AMD EPYC).", "r²SCAN+rVV10 single point on a slab in our DFT code, with a search for lower electronic states, 2 runs (64 to 67 atoms): 134 to 166 s each on 16 vCPUs (AMD EPYC).", "optB88-vdW single point on a slab in our DFT code, with a search for lower electronic states, 2 runs (64 to 67 atoms): 41 to 58 s each on 16 vCPUs (AMD EPYC).", "RPBE single point on a slab in our DFT code, with a search for lower electronic states, 2 runs (64 to 67 atoms): 45 s each on 16 vCPUs (AMD EPYC).", "searches for saddles and their ends with a learned potential, and not DFT (67 atoms): 28 s on one shared H100.", "rev-vdW-DF2 force constants of an adsorbate by finite differences in our DFT code (67 atoms): 171 s on 16 vCPUs (AMD EPYC)."]}